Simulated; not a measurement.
{"formula": "RaB2C2", "space_group": "I4/mcm", "property": "spin–orbit splittings at the band edges", "method": {"name": "r²SCAN with spin–orbit coupling", "program": "dft", "known_error": "In our tests on 11 semiconductors with no atom heavier than tellurium, r²SCAN's split-off energies were typically 5% under the measured ones (in Carrier and Wei, arXiv:cond-mat/0403409), while its gaps are usually too narrow, and its spin splittings have had only one test against measurement (Sakano et al., arXiv:1205.3005)."}, "notes": ["The bands, and so the gap, were made self-consistent with spin–orbit coupling, with no atom moved.", "The crystal has an inversion, which with time reversal keeps every level twofold, so no band's spins are split.", "Coordinates of k are in the reciprocal axes of the conventional cell.", "The remaining notes are on the crystal's structure and ground state.", "Nearly all the compounds of Ra from which the hull is built are copies of like elements' compounds, so a missing competing phase is likelier than usual."], "caution": "The crystal's structure or ground state is in some doubt; see the notes after the results.", "structure": {"cell": {"a": 5.443, "c": 9.463}, "sites": [["Ra", "4a", 0, 0, 0.25], ["B", "8h", 0.1405, 0.6405, 0], ["C", "8h", 0.343, 0.843, 0]], "relaxed_in": "r²SCAN", "starting_structure": "a calculated one, made by putting other elements into a structure from the Materials Project or the Crystallography Open Database, with its cell estimated from like compounds, by learned potentials and a fit to DFT's volumes"}, "values": {"r²SCAN_gap_without_the_coupling_eV": 0.13, "r²SCAN_gap_with_the_coupling_eV": 0.13, "valence_top_at": "near k = (0.49, 0, 0)", "conduction_bottom_at": "near k = (0, 0, 0.97)", "valence_spin_splitting_meV": 0, "valence_spin_splitting_coefficient_α_eV_Å": 0, "conduction_spin_splitting_meV": 0, "conduction_spin_splitting_coefficient_α_eV_Å": 0}, "ground_state": {"method": "r²SCAN", "program": "dft", "energy_above_hull_meV_per_atom": 48, "magnetic_order": "none"}, "notes_on_the_results": {"notes": ["Without the coupling, neither edge is a threefold level that lies clear of the other bands, so no split-off energy is given.", "The remaining notes are on the crystal's structure and ground state.", "In r²SCAN, a gap as narrow as this crystal's is often half the real one, or less."]}, "run_times": {"this_property": ["r²SCAN+SOC single point with band energies (10 atoms, 5×5×5 k-mesh, with a search for the band edges over many further k-points): 54 s on 16 vCPUs (Intel Xeon)."]}}